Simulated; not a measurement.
{"formula": "BaY2ZnO5", "space_group": "Pnma", "property": "relaxed structure and ground state", "method": {"name": "B3LYP", "program": "dft", "in_general": "The crystal is relaxed with density functional theory in a plane-wave PAW code, using B3LYP, a hybrid functional that was fitted to molecules, with a fifth of exact exchange, with spin. DFT starts from a learned potential's guess (PET-MAD or PET-OMat) where that lies near the starting structure, and from the starting structure too where the guess goes far. A few collinear magnetic orders are tried wherever a moment survives, and the relaxation keeps the starting symmetry unless such an order lowers it. All this is at 0 K, for perfectly ordered crystals, without zero-point energy, spin–orbit coupling, a Hubbard U or long-range dispersion forces. Here r²SCAN relaxes each crystal first and searches its magnetic orders. B3LYP then relaxes it again on a coarser k-mesh, and its energy is corrected to the usual mesh by the change that r²SCAN shows between the two. In HSE06, where we tested it, that leaves an error of about 2 meV per atom in an insulator, and up to 20 in a metal. Where both functionals give a crystal no moments and a gap of over 0.15 eV, and r²SCAN shows that the coarser mesh displaces its structure, that is corrected in the same way."}, "structure": {"cell": {"a": 12.436, "b": 5.755, "c": 7.164}, "sites": [["Ba", "4c", 0.102, 0.25, 0.0775], ["Y", "4c", 0.2083, 0.25, 0.6176], ["Y", "4c", 0.426, 0.25, 0.8976], ["Zn", "4c", 0.3513, 0.25, 0.3082], ["O", "4c", 0.4001, 0.25, 0.5727], ["O", "8d", 0.0669, 0.5023, 0.6617], ["O", "8d", 0.2249, 0.4987, 0.356]], "relaxed_in": "B3LYP", "starting_structure": "a measured one from the Crystallography Open Database", "before_relaxation": {"space_group": "Pnma", "cell": {"a": 12.324, "b": 5.706, "c": 7.068}, "sites": [["Ba", "4c", 0.0996, 0.25, 0.0767], ["Y", "4c", 0.2063, 0.25, 0.622], ["Y", "4c", 0.4266, 0.25, 0.8956], ["Zn", "4c", 0.3495, 0.25, 0.3058], ["O", "4c", 0.394, 0.25, 0.575], ["O", "8d", 0.063, 0.513, 0.667], ["O", "8d", 0.243, 0.52, 0.355]]}}, "values": {"volume_Å3_per_atom": 14.24, "density_g_per_cm3": 5.97, "formation_energy_eV_per_atom": -3.149, "band_gap_eV": 5.15, "least_direct_gap_eV": 5.15, "magnetic_order": "none"}, "measured": ["Measured at an unlisted temperature: a = 12.324 Å, b = 5.706 Å and c = 7.068 Å (Michel and Raveau, Journal of Solid State Chemistry, 1983; COD 1001250). The relaxed volume is 3.2% larger. In the measured cell, the relaxed fractional coordinates put every atom within 0.26 Å of its measured place."], "notes_on_the_results": {"notes": ["Relaxed BaY₂ZnO₅: space group Pnma, 36 atoms in the primitive cell, 14.24 Å³ per atom, 5.97 g/cm³", "Neighbours: Ba has 11 O at 2.73 to 3.34 Å and 1 Zn at 3.22 Å. Y1 and Y2 have 7 O at 2.30 to 2.41 Å and 1 Zn at 2.84 to 3.08 Å. Zn has 5 O (1 at 1.99, 2 at 2.04 and 2 at 2.15 Å) and 2 Y at 2.84 and 3.08 Å [ZnO₅ square pyramid]. O1 has 1 Zn at 1.99 Å, 2 Y at 2.35 and 2.41 Å and 3 Ba (1 at 2.73 and 2 at 2.88 Å). O2 and O3 have 1 Zn at 2.04 to 2.15 Å, 3 Y at 2.30 to 2.39 Å and 2 Ba at 2.89 to 3.34 Å. The shortest Y–Y distance is 3.37 Å, Ba–Y 3.55 Å and Ba–Ba 3.99 Å.", "DFT ends in this structure both from the starting structure and from a learned potential's guess.", "Formation energy: −3.149 eV per atom, from bcc Ba (space group Im-3m), hcp Y (space group P6_3/mmc, antiferromagnetic in the lowest state that our search found in B3LYP, unlike the real metal), hcp Zn (space group P6_3/mmc) and O₂ molecules.", "Magnetism: no moments.", "r²SCAN had relaxed the crystal to 13.83 Å³ per atom.", "Band gap (B3LYP): 5.15 eV, direct, at Γ. On this structure r²SCAN's gap is 3.68 eV, and direct."]}, "run_times": {"this_calculation": ["The learned potential PET-MAD, first guess at the structure, which DFT may not use (36 atoms): 11 s on 4 vCPUs (Intel Xeon).", "r²SCAN single point, 4 runs (36 atoms): from 16 s (80 k-points) to 22 s (24 k-points, spin-polarised) on 16 vCPUs, summing to 79 s.", "r²SCAN single point (36 atoms, 8 k-points): 9 s on 4 vCPUs (AMD EPYC).", "r²SCAN relaxation, 2 runs (36 atoms): 10 s (18 k-points, 6 steps) and 20 s (24 k-points, 5 steps) on 16 vCPUs.", "B3LYP relaxation (36 atoms, 8 k-points, 6 steps): 68 s on 16 vCPUs (AMD EPYC).", "r²SCAN single point with band energies, 3 runs (36 atoms, 16 k-points): from 9 s (bands at 15 k-points) to 19 s (bands at 58 k-points) on 16 vCPUs (AMD EPYC), summing to 42 s.", "B3LYP single point with band energies (36 atoms, 18 k-points, bands at 3 k-points): 40 s on 16 vCPUs (AMD EPYC).", "Together these used 70 vCPU-minutes."]}}